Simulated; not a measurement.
{"title": "K dissolved in NbAl₃", "series": ["Guests in NbAl₃, on the Al site", "Guests in NbAl₃, on the Nb site", "K in intermetallic compounds, on a host atom's site"], "method": "Plane-wave PAW DFT in our DFT code, in a neutral periodic cell of the ideal crystal, of fixed size, at 0 K, with no zero-point energy or spin–orbit coupling. The learned potential PET-OMat-S 1.0 proposed starting structures, and gives none of the values. r²SCAN relaxed them with quicker settings: a 2×2×2 k-mesh, a smearing of 0.2 eV, coarser grids, larger cores for a host's late metals, and plane waves that fade out around 390 eV. r²SCAN's energies are single points at those structures, on a 6×6×5 mesh (interpolated from a coarser one) with that cutoff at 390 eV and a search for lower electronic and magnetic states, and are extrapolated from a smearing of 0.1 eV to none. PBEsol, RPBE and optB86b-vdW gave single points on the coarse mesh, with spin only where r²SCAN has moments and with those structures stretched to each one's own lattice, and take r²SCAN's correction for the mesh.", "definitions": "A solution energy is that of putting one guest atom in the crystal, and is positive where that costs energy. The guest comes from body-centred cubic K. A removed host atom goes to a reservoir at either of two limits. Each is where the host meets that pure element (body-centred cubic Nb; face-centred cubic Al) or, if that comes first, where the other element's vacancies cost nothing. Each method has its own limits, which are named as in r²SCAN. These are outer bounds, which ignore antisites, the host's other compounds and any that the guest would form. A relaxation volume is by how much the defect would swell the crystal at a fixed shape (which the bulk modulus also assumes), from the cell's pressure. The strain energy is roughly what that swelling would take off the solution energy, and hasn't been taken off. A route's highest saddle includes the making of any vacancy, and so is its activation energy in equilibrium, along its easiest direction. Routes and sites that aren't listed aren't compared, and may be lower.", "known_errors": "These solution energies haven't been checked against measurements. In compounds, activation energies were on average 51% off the measured ones, and 9 of 10 were too high. That misses our mark for the values. In tests, a final mesh 1.6 times as dense moved 9 solution energies by 0.03 eV on average (0.9% of their size, and 0.06 eV at most). Cells of twice the size moved 15 solution energies by 0.05 eV on average (1.4% of their size, and 0.19 eV at most). VASP in our DFT code's place moved 9 solution energies by 0.01 eV on average (0.3% of their size, and 0.03 eV at most).", "doubts": ["Some of these results are doubtful; see the notes after them."], "host": {"name": "NbAl₃", "structure": "TiAl₃ type", "space_group": "I4/mmm (139)", "r²SCAN lattice constants, Å": [3.835, 3.835, 8.579], "r²SCAN bulk modulus, GPa": 136, "supercell": "108 sites, at least 11.5 Å from their images", "formation energy, eV per atom": {"r²SCAN": -0.48, "PBEsol": -0.42, "RPBE": -0.42, "optB86b-vdW": -0.42}, "r²SCAN mean Bader charges, e": {"Nb": -0.58, "Al": 0.19}, "r²SCAN chemical potentials, in eV from the pure elements'": {"Nb-rich": {"Nb": 0.0, "Al": -0.64}, "Al-rich": {"Nb": -1.93, "Al": 0.0}}}, "sites": {"on the Nb site": {"solution energy, eV": {"against pure Nb": {"r²SCAN": 5.86, "PBEsol": 5.15, "RPBE": 5.47, "optB86b-vdW": 5.0}, "Nb-rich": {"r²SCAN": 5.86, "PBEsol": 5.15, "RPBE": 5.47, "optB86b-vdW": 5.0}, "Al-rich": {"r²SCAN": 3.93, "PBEsol": 3.46, "RPBE": 3.79, "optB86b-vdW": 3.32}}, "agreement": "r²SCAN, PBEsol, RPBE and optB86b-vdW put its value against pure Nb from 5.00 to 5.86 eV, a spread of 15% of r²SCAN's value.", "in r²SCAN": {"guest's nearest atoms' distances, Å": {"Al": [2.8, 2.8, 2.8, 2.8, 2.98, 2.98, 2.98, 2.98, 2.98, 2.98, 2.98, 2.98]}, "guest's Bader charge, e": 0.42, "guest's Bader volume, Å³": 13.9, "guest's moment, μB": 0.0, "relaxation volume, Å³": 17.1, "those distances in the perfect crystal, Å": {"Al": [2.71, 2.71, 2.71, 2.71, 2.88, 2.88, 2.88, 2.88, 2.88, 2.88, 2.88, 2.88]}, "guest's distance from the site, Å": 0.0, "largest move of a host atom, Å": 0.13, "strain energy of the fixed cell, eV": 0.07, "atoms around the guest (x y z from it, Å)": "Al 1.98 1.98 0.00; Al -1.98 -1.98 0.00; Al -1.98 1.98 0.00; Al 1.98 -1.98 0.00; Al 2.00 0.00 2.21; Al 0.00 -2.00 2.21; Al -2.00 0.00 2.21; Al 0.00 2.00 2.21; Al 0.00 2.00 -2.21; Al 2.00 0.00 -2.21; Al 0.00 -2.00 -2.21; Al -2.00 0.00 -2.21"}}, "on the Al site": {"solution energy, eV": {"against pure Al": {"r²SCAN": 5.66, "PBEsol": 5.19, "RPBE": 5.47, "optB86b-vdW": 5.02}, "Nb-rich": {"r²SCAN": 5.02, "PBEsol": 4.62, "RPBE": 4.91, "optB86b-vdW": 4.46}, "Al-rich": {"r²SCAN": 5.66, "PBEsol": 5.19, "RPBE": 5.47, "optB86b-vdW": 5.02}}, "agreement": "r²SCAN, PBEsol, RPBE and optB86b-vdW put its value against pure Al from 5.02 to 5.66 eV, a spread of 11% of r²SCAN's value.", "in r²SCAN": {"guest's nearest atoms' distances, Å": {"Nb": [2.87, 2.87, 2.88, 2.88], "Al": [2.95, 2.95, 2.95, 2.95, 2.95, 2.95, 2.95, 2.95]}, "guest's Bader charge, e": 0.42, "guest's Bader volume, Å³": 13.5, "guest's moment, μB": 0.0, "relaxation volume, Å³": 15.9, "those distances in the perfect crystal, Å": {"Nb": [2.71, 2.71, 2.71, 2.71], "Al": [2.88, 2.88, 2.88, 2.88, 2.88, 2.88, 2.88, 2.88]}, "guest's distance from the site, Å": 0.0, "largest move of a host atom, Å": 0.17, "strain energy of the fixed cell, eV": 0.06, "atoms around the guest (x y z from it, Å)": "Nb 2.03 -2.03 0.00; Nb -2.03 -2.03 0.00; Nb -2.03 2.04 0.00; Nb 2.03 2.04 0.00; Al 0.00 -1.99 -2.18; Al -1.99 0.00 -2.18; Al 1.99 0.00 -2.18; Al 0.00 -1.98 2.18; Al 1.99 0.00 2.18; Al 0.00 1.99 -2.18; Al -1.99 0.00 2.18; Al 0.00 1.99 2.18", "each Wyckoff site's energy over the lowest, with the quicker settings, eV": [["2b", 0.0], ["4d", 1.1]]}}}, "compared": {"Nb-rich": {"lowest of these sites": {"r²SCAN": "Al site", "PBEsol": "Al site", "RPBE": "Al site", "optB86b-vdW": "Al site"}, "each route's highest saddle over the guest on its lowest site, eV": {"by Al vacancies": {"r²SCAN": 3.22, "PBEsol": 3.26, "RPBE": 2.98, "optB86b-vdW": 3.06}}}, "Al-rich": {"lowest of these sites": {"r²SCAN": "Nb site", "PBEsol": "Nb site", "RPBE": "Nb site", "optB86b-vdW": "Nb site"}, "each route's highest saddle over the guest on its lowest site, eV": {"by Al vacancies": {"r²SCAN": 5.59, "PBEsol": 5.55, "RPBE": 5.21, "optB86b-vdW": 5.32}}}}, "notes_on_the_results": {"doubts": ["The route by Al vacancies has doubts, which its own record lists."]}, "run_times": ["r²SCAN relaxation of the perfect supercell, in our DFT code (108 atoms): 38 s on 16 vCPUs (AMD EPYC).", "r²SCAN single points at the full cutoff, on the fine mesh with a search for lower electronic states, and on the coarse mesh, in our DFT code, 3 runs (108 atoms): 24 to 30 s each on one H100.", "single points in PBEsol, RPBE, optB86b-vdW, in our DFT code, 3 runs (108 atoms): 8 to 16 s each on one H100.", "relaxations of a reference crystal or molecule in each functional, in our DFT code, 8 runs (1 to 4 atoms): 5 to 50 s each on 8 vCPUs (AMD EPYC, Intel Xeon).", "a search for single sites' forms with the learned potential PET-OMat-S 1.0, which only proposes structures, 2 runs (108 atoms): 38 to 62 s each on 4 vCPUs (AMD EPYC).", "r²SCAN relaxations of one site, in our DFT code, 2 runs (108 atoms): 37 to 105 s each on 8 vCPUs (AMD EPYC 9755)."]}